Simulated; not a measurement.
{"formula": "Sr2SnO4", "space_group": "I4/mmm", "property": "Mössbauer parameters", "of": {"nucleus": "119Sn"}, "method": {"name": "r²SCAN", "program": "dft", "known_error": "In our tests its isomer shifts missed 27 measured ones by 0.12 mm/s on average, and its splittings were typically a quarter off, and too large for tin(II)."}, "notes": ["The parameters are for atoms at rest. The splitting has the sign of eQVzz, for the excited nucleus's tabulated quadrupole moment Q of −132 mb (Stone, IAEA, INDC(NDS)-0833, 2021).", "The isomer shift is against CaSnO₃ or SnO₂, from the density at the nucleus by a straight line that is fitted to measured shifts. How well it ranks similar crystals hasn't been tested.", "Spin–orbit coupling is left out, which can move the gradients at and beside Sn. In our tests it moved some heavy elements' by next to nothing, and Bi's in Bi₂Se₃ by over half.", "The remaining notes are on the crystal's structure and ground state.", "The gap in r²SCAN is typically 20 to 30% too narrow, by our tests."], "structure": {"cell": {"a": 4.057, "c": 12.623}, "sites": [["Sr", "4e", 0, 0, 0.3537], ["Sn", "2a", 0, 0, 0], ["O", "4c", 0, 0.5, 0], ["O", "4e", 0, 0, 0.1633]], "relaxed_in": "r²SCAN", "starting_structure": "a calculated one from the Materials Project"}, "values": {"sites": {"Sn": {"isomer_shift_mm_per_s": 0.08, "quadrupole_splitting_mm_per_s": 0.5, "Vzz_1e21_V_per_m2": -6.0, "asymmetry": 0, "Vzz_axis": "along c (towards a neighbouring O)"}}}, "ground_state": {"method": "r²SCAN", "program": "dft", "energy_above_hull_meV_per_atom": 6, "magnetic_order": "none"}, "notes_on_the_results": {"notes": ["By Löwdin's projections, Sn's valence shell holds 0.73 s and 1.53 p electrons, of which the p orbital along the axis of Vzz holds 0.52 electrons, and the two across it 0.50 each on average. These counts move charge from anions to cations, so they compare only between sites with like neighbours, and to about 0.03 electron. So small an imbalance says little about the gradient. In a few test crystals an s electron was worth about +3.6 mm/s of shift, and a p electron −0.4.", "The remaining notes are on the crystal's structure and ground state.", "The crystal lies 6 meV per atom above another structure of this formula, one from the Materials Project in space group P4_2/ncm."]}, "run_times": {"this_property": ["r²SCAN single point with electric field gradients (7 atoms, 400 k-points): 6 s on 4 vCPUs (AMD EPYC).", "r²SCAN single point (7 atoms, 400 k-points): 10 s on 4 vCPUs (AMD EPYC).", "Together these used 64 vCPU-seconds."]}}